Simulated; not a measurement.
{"material": "amorphous Al₆₇Sc₃₃ oxide", "family": "amorphous high-κ oxides", "design": {"base": "Al", "second": "Sc", "second_percent": 33, "third": null, "third_percent": 0, "fourth": null, "fourth_percent": 0, "nitrogen": 0}, "nominal_atomic_percent": {"Al": 26.8, "O": 60.0, "Sc": 13.2}, "method": "The learned potential PET-MAD-S 1.6 cooled 6 melts of about 100 atoms (starting temperature 3200 to 3800 K) at 71 to 83 K/ps, with its pressure corrected to DFT's, to 45% of their starting temperature, and then to 300 K in a few ps. r²SCAN+rVV10 then relaxed each glass's atoms and volume at 0 K. Springs kept the hot anions from pairing. So fast a quench leaves more disorder than a real glass has, and the composition may really crystallise or unmix. VASP then calculated the cells in r²SCAN+rVV10 at one k-point, without spin. A cell counts as relaxed if no force is over 0.15 eV/Å. A learned potential proposes how the ions follow a strain or a field, and directions in which it slides are pinned. That can leave one cell's modulus a fifth too high. The moduli are Voigt's averages, an upper bound. Neighbours are counted within 1.32 times the cation's usual distance to its three nearest anions, and their means are over the cations. The mean bond length averages each kind of bond's median. The formation energy is from the elements' crystals and molecules, whose runs had their own cutoff and k-meshes, with no correction. The electrons' responses are plain r²SCAN's. The spectrum is of independent electrons on a finer mesh, with the empty bands raised by HSE06's shift. Tauc's line is fitted where α is 30,000 to 200,000 per cm, and no gap is given where it ends well below the cells' lowest transitions. The index is at 633 nm, from ε∞ in a finite field, with that spectrum's dispersion.", "check_against_measurements": {"summary": "Against measurements on dense films and bulk glasses of oxides and oxynitrides, this method's mean error, and its root-mean-square error in a change, were: density 1% low and 5% (45 cases); Young's modulus 18% low and 21% (29 cases); index 1% high and 3% (34 cases); dielectric constant κ 3% low and 37% (76 cases); Tauc gap 13% low and 23% (31 cases, and 1 with no value). Over amorphous materials of all sorts, they were 1% high and 2% for 50 bond lengths, and 1% high and 13% for 53 coordination numbers. No formation energy or thermal conductivity was compared.", "properties": {"density": {"bar": "met", "least_change_taken_as_resolved": "12%"}, "Young's modulus": {"bar": "missed, with an error in a change of 21% (23% among films), against a bar of 11% and 64% for predicting no change", "least_change_taken_as_resolved": "26%"}, "refractive index": {"bar": "missed, with an error in a change of 4.1% among films, against a bar of 3.5% and 19% for predicting no change", "least_change_taken_as_resolved": "7%"}, "dielectric constant κ": {"bar": "missed, with an error in a change of 37% (45% among films), against a bar of 15% and 90% for predicting no change", "least_change_taken_as_resolved": "57%"}, "Tauc gap": {"bar": "missed, with an error in a change of 23%, against a bar of 9% and 39% for predicting no change", "least_change_taken_as_resolved": "26%"}, "mean bond length": {"bar": "missed, with an error in a change of 2.7% among films, against a bar of 2% and 22% for predicting no change", "least_change_taken_as_resolved": "4%"}, "mean coordination number": {"bar": "missed, with an error in a change of 13% (15% among films), against a bar of 10% and 69% for predicting no change", "least_change_taken_as_resolved": "17%"}}}, "density_g_per_cm3": {"mean": 3.388, "standard_error": 0.027, "cells": 6}, "youngs_modulus_gpa": {"mean": 148.518, "standard_error": 5.444, "cells": 6}, "refractive_index": {"mean": 1.82, "standard_error": 0.007, "cells": 4}, "static_dielectric_constant": {"mean": 11.687, "standard_error": 0.321, "cells": 4}, "tauc_gap_ev": {"mean": 5.861, "standard_error": 0.04, "cells": 4}, "mean_coordination": {"mean": 4.992, "standard_error": 0.064, "cells": 6}, "mean_bond_length_angstrom": {"mean": 1.923, "standard_error": 0.004, "cells": 6}, "formation_energy_ev_per_atom": {"mean": -3.415, "standard_error": 0.004, "cells": 6}, "reuss_lower_bound_on_youngs_modulus_gpa": 140.315, "neighbours": {"Al": {"O": {"number": 4.584, "median_distance_angstrom": 1.805}}, "O": {"Al": {"number": 2.05, "median_distance_angstrom": 1.805}, "Sc": {"number": 1.278, "median_distance_angstrom": 2.112}}, "Sc": {"O": {"number": 5.823, "median_distance_angstrom": 2.112}}}, "spectrum": {"note": "Near and below the gap it includes the defect states that so fast a quench leaves.", "photon_energy_ev": [4.9, 5.4, 5.9, 6.4, 6.9, 7.4, 7.9, 8.4, 8.9], "epsilon_2": [0.0, 0.001, 0.03, 0.283, 0.953, 1.916, 2.655, 3.077, 3.362]}, "notes_on_the_results": {"remarks": ["HSE06's highest filled and lowest empty levels at Γ, which may be a defect's, lie 5.34, 5.60, 5.51, 5.76 eV apart in the cells. It puts the six levels on each side of the gap 1.34 eV further apart, on average, than r²SCAN does.", "Tauc's line is fitted to the cells' mean r²SCAN spectrum of independent electrons, raised by that much, where α is 30,000 to 200,000 cm⁻¹. α first reaches 10,000 cm⁻¹ at 6.05 eV and 100,000 cm⁻¹ at 6.75 eV.", "The cells' own indices are 1.811, 1.812, 1.841, 1.814, and those cells' mean density is 3.380 g/cm³."]}, "run_times": ["melt and quench on the learned potential PET-MAD-S 1.6 (with VASP's single points, to correct its pressure), 6 runs (100 atoms): 3,730 to 7,306 s each on 4 vCPUs (AMD EPYC, Intel Xeon).", "r²SCAN+rVV10 relaxation in VASP, 6 runs (100 atoms): 215 to 425 s each on 16 vCPUs (AMD EPYC, Intel Xeon).", "r²SCAN response to a field in VASP, 4 runs (100 atoms): 687 to 731 s each on 16 vCPUs (Intel Xeon).", "r²SCAN+rVV10 force constants in VASP, 4 runs (100 atoms): 423 to 716 s each on 16 vCPUs (AMD EPYC, Intel Xeon).", "r²SCAN+rVV10 elastic constants in VASP, 6 runs (100 atoms): 694 to 1,224 s each on 16 vCPUs (AMD EPYC, Intel Xeon).", "HSE06 levels in VASP, 4 runs (100 atoms): 109 to 946 s each on 16 vCPUs (AMD EPYC, Intel Xeon).", "r²SCAN optical spectrum in VASP, 4 runs (100 atoms): 476 to 707 s each on 16 vCPUs (AMD EPYC, Intel Xeon)."]}